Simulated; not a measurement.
{"formula": "ZnIn2Te4", "space_group": "I-4", "property": "the gap and the moments in HISS, a hybrid with two range separations", "method": {"name": "a middle-range hybrid, starting from the crystal as relaxed in r²SCAN+rVV10", "program": "dft", "run_in": "HISS", "in_general": "HISS has exact exchange only at middle range (Lucero et al., 2012). Spin–orbit coupling and zero-point motion are left out. Allowing for those, in our tests it usually beat HSE06 in main-group semiconductors above 1.5 eV (tetrahedral ones mostly within 0.3), copper and silver halides, and wide-gap ionic crystals, though there it stays too narrow. Narrower gaps were too wide, and transition-metal oxides' by up to 3 eV. The DFT code gives the levels and the moments, and our own scripts find the band edges among them.", "caveats": ["Spin–orbit coupling, which is left out, may narrow this gap. In our tests on 257 tellurides, pooled over methods from PBE and r²SCAN to hybrids and G₀W₀, it took 0.2 eV off the gap in the median, and up to 0.6.", "The authors of HISS fitted its three parameters partly to the band gaps of a small set of solids, and this crystal may have been among them."]}, "notes": ["The DFT code calculated the crystal as relaxed in r²SCAN+rVV10, with no atom moved, in HISS, which has exact exchange only at middle range, on PBE: at most 36%, where two electrons are 0.8 Å apart, and none where they meet or are far apart."], "values": {"band_gap_by_HISS_in_eV": 2.02, "excess_of_the_least_direct_gap_over_the_band_gap_by_HISS_in_eV": 0}, "structure": {"cell": {"a": 6.157, "c": 12.335}, "sites": [["Zn", "2a", 0, 0, 0], ["In", "2b", 0, 0, 0.5], ["In", "2c", 0, 0.5, 0.25], ["Te", "8g", 0.2134, 0.2648, 0.8676]], "relaxed_in": "r²SCAN+rVV10", "starting_structure": "a calculated one from the Materials Project"}, "notes_on_the_results": {"notes": ["Band gap (HISS): 2.02 eV, direct, at Γ. Spin–orbit coupling, which is left out, may narrow this gap. In our tests on 257 tellurides, pooled over methods from PBE and r²SCAN to hybrids and G₀W₀, it took 0.2 eV off the gap in the median, and up to 0.6. r²SCAN+rVV10's own gap is 1.37 eV, and direct."]}, "run_times": {"this_calculation": ["HISS single point with band energies (7 atoms, 75 k-points, bands at 3 k-points): 2.1 min on 16 vCPUs (AMD EPYC)."]}}